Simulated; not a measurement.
{"formula": "As8Te9", "space_group": "R-3m", "property": "Seebeck coefficient against doping and temperature", "of": {"carriers": "holes"}, "method": {"name": "Boltzmann equation at a constant relaxation time, on HSE06's bands with spin–orbit coupling, as our own script fitted them to its levels and r²SCAN's", "program": "The DFT code and BoltzTraP2 26.3.1", "known_error": "In our tests on five undoped semimetals at 300 K, it had the wrong sign in two, and missed the measured coefficients by 8 to 79 μV/K, while it gave another, Fe₂VAl, a false gap of about 1 eV. In later tests with the DFT code on ScAs and WSi₂, whose bands overlap by over 1 eV, it had the right signs, and missed their small coefficients by up to 7 μV/K. In our tests on 16 doped crystals with gaps under 1 eV in r²SCAN, it missed 66 measured coefficients by 20 μV/K in the median, and nine in ten by under 70. Our checks add no k-points between the lines that a note describes, so a value can occasionally be off by several times what they show, above all where many bands cross near an edge, as in a supercell."}, "notes": ["Each mass is that of one parabolic band with as many holes and the same conductivity or Seebeck coefficient. Those are of the holes alone, and count the undoped crystal's own among them.", "The values without an axis are for grains of all orientations side by side.", "While one sign of carrier conducts, the coefficient depends on how the relaxation time changes with energy, and not on its length. The second set of values has scattering in proportion to the density of states, which in doped crystals missed measurements by more, nearly always falling short, and sometimes had the wrong sign. Among undoped semimetals it had the measured sign in CoSi, NbP, NbAs, TaAs and ScAs, but on r²SCAN's bands not in Fe₂VAl.", "Doping only moves the Fermi level in the static crystal's bands, which is crude at 10²¹ per cm³. Phonon drag and polarons are left out, and whether the crystal can be so doped or so heated isn't calculated."], "caution": "Some of these results are doubtful; see the notes after them.", "structure": {"cell": {"a": 4.025, "c": 98.852}, "sites": [["As", "6c", 0, 0, 0.1202], ["As", "6c", 0, 0, 0.1729], ["As", "6c", 0, 0, 0.3521], ["As", "6c", 0, 0, 0.4159], ["Te", "3a", 0, 0, 0], ["Te", "6c", 0, 0, 0.0664], ["Te", "6c", 0, 0, 0.232], ["Te", "6c", 0, 0, 0.2984], ["Te", "6c", 0, 0, 0.4697]], "relaxed_in": "r²SCAN+rVV10", "starting_structure": "a guess, made by putting other elements into another crystal's structure, and relaxing or resizing it with learned potentials"}, "values": {"net_doping_per_cm3": [1e+18, 1e+19, 1e+20, 1e+21], "seebeck_coefficient_microvolt_per_K": {"300 K": [-69, -52, 74, 40], "600 K": [-47, -34, 77, 58], "900 K": [-44, -36, 44, null]}, "seebeck_coefficient_with_scattering_by_density_of_states_microvolt_per_K": {"300 K": [-26, -24, 12, -28], "600 K": [-15, -14, 18, -40], "900 K": [-8, -7, 12, -35]}, "seebeck_coefficient_by_axis_microvolt_per_K": {"a": {"300 K": [-66, -47, 74, 37], "600 K": [-47, -33, 78, 54], "900 K": [-44, -35, 45, 74]}, "c": {"300 K": [-87, -92, 77, null], "600 K": [-44, -34, 65, null], "900 K": [null, null, 36, null]}}, "conductivity_over_relaxation_time_1e18_per_ohm_m_s": {"300 K": [3.6, 3.2, 6.2, 29], "600 K": [5.4, 5.2, 6.6, 29], "900 K": [7.9, 7.8, 8.3, 28]}, "conductivity_over_relaxation_time_by_axis_1e18_per_ohm_m_s": {"a": {"300 K": [4.7, 4.3, 8.1, 38], "600 K": [7.2, 7.0, 8.9, 37], "900 K": [11, 10, 11, 37]}, "c": {"300 K": [1.4, 1.2, 2.3, null], "600 K": [1.8, 1.7, 2.1, null], "900 K": [null, null, 2.5, null]}}, "undoped_seebeck_coefficient_microvolt_per_K": {"300 K": -70, "600 K": -48, "900 K": -45}, "undoped_seebeck_coefficient_with_scattering_by_density_of_states_microvolt_per_K": {"300 K": -26, "600 K": -15, "900 K": -9}, "undoped_seebeck_coefficient_by_axis_microvolt_per_K": {"a": {"300 K": -68, "600 K": -49, "900 K": -45}, "c": {"300 K": -86, "600 K": -45, "900 K": null}}, "undoped_conductivity_over_relaxation_time_1e18_per_ohm_m_s": {"300 K": 3.7, "600 K": 5.4, "900 K": 7.9}, "undoped_conductivity_over_relaxation_time_by_axis_1e18_per_ohm_m_s": {"a": {"300 K": 4.8, "600 K": 7.2, "900 K": 11}, "c": {"300 K": 1.5, "600 K": 1.8, "900 K": null}}, "undoped_carriers_of_each_sign_per_cm3": {"300 K": 1.3e+19, "600 K": 3.2e+19, "900 K": 6.1e+19}, "fermi_level_below_the_valence_band_top_eV": {"300 K": [0.01, 0.02, 0.14, 0.52], "600 K": [0.02, 0.03, 0.12, 0.5], "900 K": [0.03, 0.04, 0.11, 0.47]}, "conductivity_mass_in_electron_masses": {"300 K": [0.45, 0.45, 0.46, 0.97], "600 K": [0.47, 0.47, 0.5, 0.99], "900 K": [0.53, 0.53, 0.56, 1.0]}, "seebeck_mass_in_electron_masses": {"300 K": [0.45, 0.44, 0.58, 1.4], "600 K": [0.49, 0.5, 0.52, 0.99], "900 K": [0.5, 0.5, 0.51, null]}, "highest_power_factor_over_relaxation_time_1e10_W_per_m_K2_s": {"300 K": 4.8, "600 K": null, "900 K": null}, "doping_at_that_power_factor_per_cm3": {"300 K": 1e+21, "600 K": null, "900 K": null}, "seebeck_coefficient_at_that_power_factor_microvolt_per_K": {"300 K": 40, "600 K": null, "900 K": null}, "overlap_of_these_bands_eV": 0.05}, "ground_state": {"method": "r²SCAN+rVV10", "program": "dft", "energy_above_hull_meV_per_atom": 31, "magnetic_order": "none"}, "notes_on_the_results": {"notes": ["The bands are r²SCAN's, corrected by a fit to HSE06's own levels at 46 k-points. Near the edges the fit misses a point that is left out of it by about 14 meV, on average.", "The bands have an overlap of 0.05 eV, against next to no gap or overlap in r²SCAN with spin–orbit coupling. A narrow gap or an overlap can change much with the method, and these results with it. HSE06 was made self-consistent on a thin k-mesh, which can widen a narrow gap by about 0.05 eV.", "The sums count the calculated bands' states within 1.2 eV of the band edges, with BoltzTraP2's limit on the Fermi function's argument (fd._FD_XMAX) set to 60. For the second set, our script finds the mean squared velocity at each energy in bins of 0.005 meV, on up to eight randomly shifted k-meshes.", "BoltzTraP2 interpolated the bands from 1,131 k-points that symmetry leaves distinct, and misses further points near the edges by about 3 meV. The crystal's lattice planes lie up to 33.0 Å apart, so each k-point near a band edge was put on a line of 16 across the zone, at right angles to those planes. As a check, the sums were repeated with lines of half as many, and with a Fourier series that is smoother from one line to the next, and on a coarser mesh of the interpolated bands, each time with other random shifts. That changes the given tables of Seebeck coefficients and conductivities by 5% or less, with a coefficient's size taken as at least 86 μV/K and at most 500. Any that it changes by over 5%, or doesn't give, is null, as is an axis's coefficient wherever its conductivity is. So is any mass or power factor that rests on one, or itself changes by over 10%, or whose best doping isn't settled.", "If the real crystal has a gap, even HSE06 may leave it too narrow or closed, since the structure was relaxed without one, which can move the bonds that set it.", "The undoped crystal's own electrons and holes change the coefficient by 10 μV/K or more up to 10¹⁹ per cm³ at 300 K, up to 10²⁰ at 600 K and up to 10²⁰ at 900 K, and the second set's often at heavier doping and lower temperature too. Those values, of which some even have their sign reversed, hang on the overlap, and on giving electrons and holes the same relaxation time.", "The undoped values hang on the overlap, and the coefficient above all on the assumption that electrons and holes have the same relaxation time.", "The highest power factor is sought among the dopings of 10¹⁷ to 10²¹ per cm³ that give the coefficient the carriers' own sign, and leave the Fermi level within 0.5 eV of the overlap. At 300 K it is still rising at one of those limits. At 300 K its coefficient is under 100 μV/K in size, so the carriers' own conduction of heat would leave a poor thermoelectric.", "The remaining notes are on the crystal's structure and ground state.", "Learned potentials relaxed some other structures of this formula and put them higher, and DFT didn't calculate them, so one may still be lower."]}, "run_times": {"this_property": ["r²SCAN single point (17 atoms, 49 k-points): 14 s on 4 vCPUs (AMD EPYC).", "r²SCAN single point (17 atoms, 256 k-points): 14 s on 16 vCPUs (AMD EPYC).", "r²SCAN single point with band energies, 3 runs (17 atoms, 100 k-points): from 8 s (bands at 11 k-points) to 18 s (bands at 60 k-points) on 16 vCPUs (AMD EPYC), summing to 37 s.", "r²SCAN+SOC single point with band energies, 11 runs (17 atoms, 100 k-points): from 28 s (bands at 4 k-points) to 86 s (bands at 53 k-points) on 16 vCPUs (AMD EPYC), summing to 11 min.", "Gaussian-process model of a hybrid's correction to the bands, 4 runs: 2 to 3 s each on 4 vCPUs (AMD EPYC), summing to 9 s.", "HSE06+SOC single point with band energies, 7 runs (17 atoms, 16 k-points, bands at 6 k-points, light settings): 3.0 to 5.0 min each on 32 vCPUs (AMD EPYC), summing to 25 min.", "r²SCAN+SOC single point with band energies, 16 runs (17 atoms, 100 k-points): from 65 s to 5.0 min (both of those: bands at 54 k-points) on 16 vCPUs (Intel Xeon), summing to 44 min.", "BoltzTraP2, band interpolation and Boltzmann transport, 4 runs (17 atoms, 18 bands): from 28 s (571 irreducible k-points) to 3.2 min (1,131 irreducible k-points) on 4 vCPUs (Intel Xeon), summing to 8.3 min.", "Together these used 29 vCPU-hours."]}}